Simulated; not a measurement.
{"formula": "K3Si(NO3)F6", "space_group": "P6_3/mmc", "property": "band gap under pressure", "method": {"name": "r²SCAN, from cells of slightly less and more volume with the shape and atoms relaxed, at 0 K", "program": "dft", "known_error": "In our tests of r²SCAN on nine mostly stiff crystals without moments, the gap's dE/d ln V was on average 1.0 eV from the measured one and its dE/dP 7 meV per GPa, though a soft crystal's error per GPa can be many times that."}, "notes": ["The remaining notes are on the crystal's structure and ground state.", "The gap in r²SCAN is typically 20 to 30% too narrow, by our tests."], "caution": "Some of these results are doubtful; see the notes after them.", "structure": {"cell": {"a": 5.588, "c": 14.282}, "sites": [["K", "2b", 0, 0, 0.25], ["K", "4f", "1/3", "2/3", 0.5902], ["Si", "2a", 0, 0, 0], ["N", "2c", "1/3", "2/3", 0.25], ["O", "6h", 0.4629, 0.9258, 0.25], ["F", "12k", 0.1431, 0.2862, 0.0684]], "relaxed_in": "r²SCAN", "starting_structure": "a calculated one from the Materials Project"}, "values": {"gap_slope_with_pressure_meV_per_GPa": 18.2, "gap_slope_with_log_volume_eV": -0.47, "least_direct_gap_slope_with_log_volume_eV": -0.47, "hydrostatic_bulk_modulus_GPa": 25.9}, "ground_state": {"method": "r²SCAN", "program": "dft", "energy_above_hull_meV_per_atom": 0, "band_gap_eV": 4.07, "magnetic_order": "none"}, "notes_on_the_results": {"notes": ["With 2% less and more volume (steps of 0.02 in ln V), and the shape and atoms relaxed, the pressure changes by +0.55 and −0.49 GPa, which is a bulk modulus of 25.9 GPa. Each 1% of volume changes a by 0.28% and c by 0.43%.", "The r²SCAN gap changes by +9 meV when squeezed and by −9 meV when stretched, so dE/d ln V is −0.47 eV and dE/dP is 18.2 meV per GPa.", "The gap stays direct, so the least direct gap has nearly the same slope.", "A slope of under 1 eV in the volume is within the method's error, so even its sign is unsure."]}, "run_times": {"this_property": ["r²SCAN relaxation in a fixed cell, 5 runs (28 atoms, 147 k-points): from 9 s (1 step) to 21 s (5 steps) on 16 vCPUs (AMD EPYC), summing to 68 s.", "r²SCAN single point with band energies, 3 runs (28 atoms, 32 k-points): from 9 s (bands at 18 k-points) to 10 s (bands at 20 k-points) on 16 vCPUs (AMD EPYC), summing to 29 s.", "Together these used 26 vCPU-minutes."]}}